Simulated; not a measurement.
{"material": "amorphous SiO₂/largely crystalline HfO₂ with an oxide layer of 50% Ba and 50% Pa", "family": "dipole layers between amorphous silica and largely crystalline hafnia", "design": {"dopant": "Ba", "codopant": "Pa", "share": 50}, "added_cations_1e14_per_cm2": {"Ba": 3.63, "Pa": 3.63}, "method": "Learned potentials made this structure. NEP89 quenched the two films, and PET-MAD relaxed them, and then, with every mass set to 25 u, melted the middle of the stack at 5000 K, held it at 3200 K for 4.5 ps, cooled it to 1400 K in 9 ps and then to 100 K, and relaxed it. r²SCAN at 500 eV (PAW, Γ point, dipole correction) then relaxed it for up to 12 steps, towards 0.12 eV/Å. Atoms tagged 0 stayed where the potentials put them, and those tagged 2 moved as one body. The undoped stacks' and crystalline oxides' values were calculated beforehand in the DFT code, with the same PAW files. A threshold shift is the vacuum step of a blank, which is the same stack with a layer of HfO₂, less this stack's.", "check_against_measurements": "This method missed its check: for six elements, differences between mean shifts were 0.32 V off, where 0.25 was allowed and predicting no change gives 0.44. That supports a large change's direction, and not its size. The other quantities are unchecked. No measured shift was compared for Ba. No measured shift was compared for Pa.", "limits": "There is no silicon channel, gate metal or fixed charge, and the layer was put at the interface by hand. The potentials have no explicit long-range electrostatics. PET-MAD's energies favour large dipoles more than r²SCAN's do, so it probably exaggerates differences between layers. The slab's free faces can set its gap. The melt's height is fixed by an assumed volume for each oxide, which the added thickness mostly repeats.", "note": "This is one small glass. Its step scatters from glass to glass by 0.6 to 1.2 V, depending on the layer, so only the mean of many is a prediction. A state's shares are as the DFT code divides it among the atoms, and another division would give other shares.", "zero_of_the_shifts": "The blank only adds HfO₂ to HfO₂, which should shift nothing, yet its vacuum step lies 0.26 ± 0.05 V from that of the stack with no layer, for an unknown cause. So the zero of these shifts is unsure by about that much, and those from the blank were mostly more negative than the measured ones.", "threshold_shift_of_all_cells_V": {"mean": -0.665, "standard_error": 0.073, "cells": 128, "mean_from_the_stack_with_no_layer": -0.401}, "r2SCAN": {"vacuum_step_hafnia_less_silica_eV": -1.625, "slab_gap_eV": 2.555, "highest_filled_state_shares": {"O": 0.95, "Si": 0.03, "Hf": 0.0, "Pa": 0.0, "Ba": 0.01}, "lowest_empty_state_shares": {"O": 0.11, "Si": 0.0, "Hf": 0.02, "Pa": 0.86, "Ba": 0.0}, "threshold_shift_V": 0.211, "largest_force_left_eV_per_angstrom": 0.846, "dopants": {"Ba": {"effective_coordination_number": 6.08, "oxygen_bond_angstrom": 2.739, "share_of_its_oxygens_on_Si": 0.74, "share_of_its_oxygens_on_Hf": 0.3}, "Pa": {"effective_coordination_number": 4.73, "oxygen_bond_angstrom": 2.129, "share_of_its_oxygens_on_Si": 0.4, "share_of_its_oxygens_on_Hf": 0.55}}, "Si_O_Si_bridges": 38, "oxygens_on_one_Si": 20, "O_O_bonds": 0}, "structure_from_the_learned_potentials": {"cell_angstrom": [10.5, 10.5, 30.0], "elements": "O O O O O Si Si O Si Si Si O Si Si O O O Si O Si Si O O Si Si Si O O O O O Si O O O O O O O O Si O O O Si O O O O O O O O Si O O O Si Si O Si Si Si O Si O Si O O O O O Hf O O O Hf O Hf O O O O O O O Hf O O O Hf Hf O O O O Hf O O O O O O Hf Hf O Hf O Hf O O Hf O O Hf Hf O O Hf O Hf O Hf O Hf O Hf O O Hf O Hf O O Hf O O O O O O O Hf Hf O Pa O O O O Ba O O Pa O O O Ba Pa Pa Ba O Ba O O O", "tags": "1010110000001111001011010011000100110011101000010101110010110100101101102112222212121122122122212121111111122221112221122112111222121212212112111111111111111111111111", "positions_angstrom": [[9.132, 4.8, 10.466], [6.463, 9.793, 5.45], [3.815, 0.621, 18.811], [7.145, 3.904, 5.831], [6.768, 6.027, 20.939], [9.33, 0.834, 9.253], [5.062, 9.721, 6.288], [4.737, 3.018, 6.374], [2.286, 0.317, 6.368], [1.471, 7.931, 7.637], [6.609, 5.971, 8.723], [3.157, 4.156, 8.104], [0.636, 6.345, 13.021], [5.721, 4.892, 11.586], [1.351, 8.017, 9.257], [9.67, 6.508, 13.699], [5.326, 6.929, 8.349], [5.747, 4.28, 6.566], [4.466, 7.58, 13.503], [3.699, 2.698, 7.564], [1.775, 7.192, 10.563], [5.513, 3.451, 10.822], [3.79, 0.089, 5.732], [8.881, 6.697, 15.163], [8.681, 3.822, 6.399], [6.807, 9.943, 8.717], [9.95, 10.255, 10.247], [6.119, 9.408, 12.663], [4.597, 8.189, 6.178], [6.177, 4.528, 8.117], [0.676, 4.201, 8.743], [4.424, 2.35, 10.358], [8.748, 3.639, 8.019], [8.982, 10.395, 5.511], [0.442, 7.012, 11.526], [6.369, 5.909, 10.337], [1.889, 9.407, 7.079], [8.011, 6.479, 8.002], [9.763, 2.289, 9.977], [7.699, 0.804, 9.002], [2.186, 4.278, 9.409], [4.516, 2.015, 8.783], [1.599, 3.589, 15.404], [9.978, 0.842, 7.727], [9.97, 1.032, 6.111], [5.452, 10.163, 7.827], [8.366, 7.775, 5.688], [2.821, 3.044, 10.445], [2.732, 6.909, 7.384], [2.74, 8.127, 11.499], [0.962, 0.732, 5.504], [2.895, 9.711, 13.722], [4.716, 0.931, 11.149], [3.043, 8.199, 13.146], [9.45, 2.54, 5.752], [2.49, 1.681, 7.241], [1.842, 7.18, 13.749], [7.912, 9.303, 6.029], [6.182, 0.078, 11.533], [6.447, 9.468, 10.217], [9.066, 6.73, 6.743], [4.057, 6.617, 16.613], [4.341, 6.862, 7.039], [4.889, 5.607, 6.134], [0.646, 2.233, 15.444], [9.337, 5.275, 6.061], [9.669, 3.827, 9.345], [7.301, 1.127, 11.861], [0.046, 7.358, 7.073], [2.342, 5.715, 10.169], [6.877, 5.07, 12.649], [7.828, 9.237, 7.663], [9.518, 9.46, 23.01], [10.056, 6.988, 16.246], [1.704, 0.982, 15.797], [0.131, 0.71, 22.731], [6.85, 7.71, 24.101], [5.698, 2.46, 24.54], [4.259, 2.458, 23.021], [2.89, 9.452, 24.483], [4.071, 9.562, 20.938], [0.446, 5.961, 24.546], [1.637, 6.154, 20.036], [5.699, 5.964, 24.54], [1.274, 2.57, 20.612], [9.005, 2.507, 20.705], [6.851, 4.211, 24.106], [2.889, 5.955, 24.494], [10.069, 2.285, 16.697], [0.132, 4.209, 22.734], [9.516, 2.461, 23.013], [2.415, 0.707, 20.31], [2.853, 0.709, 22.535], [5.379, 4.208, 22.724], [2.89, 2.451, 24.499], [1.164, 0.998, 18.729], [9.517, 5.961, 23.009], [3.866, 2.444, 20.73], [0.447, 2.458, 24.55], [6.42, 3.977, 19.253], [6.975, 9.152, 20.099], [3.927, 4.286, 18.988], [5.357, 5.808, 17.341], [5.37, 5.877, 19.474], [2.89, 7.802, 20.449], [6.336, 10.301, 17.555], [8.038, 0.494, 20.399], [5.38, 7.707, 22.715], [4.262, 5.956, 23.02], [2.856, 7.696, 22.535], [8.138, 2.464, 24.478], [8.328, 7.593, 20.302], [1.204, 4.073, 18.539], [2.585, 6.746, 17.382], [1.599, 7.706, 24.12], [1.597, 4.205, 24.126], [8.107, 4.21, 22.521], [9.938, 7.555, 18.907], [5.307, 9.725, 19.162], [8.106, 0.714, 22.521], [6.847, 0.711, 24.104], [9.397, 5.88, 20.887], [10.389, 2.459, 18.916], [8.138, 9.461, 24.471], [2.501, 4.2, 20.389], [8.888, 0.921, 18.628], [4.899, 2.463, 18.874], [2.854, 4.198, 22.542], [0.448, 9.458, 24.547], [4.263, 9.457, 23.012], [7.463, 6.44, 18.667], [1.599, 0.706, 24.122], [1.71, 9.274, 19.984], [0.134, 7.711, 22.726], [8.054, 4.445, 20.438], [5.699, 9.46, 24.534], [8.139, 5.964, 24.473], [9.052, 4.309, 18.542], [8.109, 7.708, 22.518], [6.201, 1.167, 19.863], [7.648, 7.701, 14.748], [5.377, 0.71, 22.719], [7.334, 4.852, 17.354], [5.858, 8.613, 14.506], [10.498, 1.926, 14.002], [7.83, 0.984, 16.578], [3.968, 5.904, 20.961], [8.196, 5.305, 15.66], [9.291, 9.433, 20.911], [4.635, 8.069, 16.127], [8.152, 7.342, 11.574], [7.014, 2.851, 16.959], [8.898, 10.022, 16.033], [0.507, 6.01, 18.135], [4.525, 7.776, 19.151], [4.375, 2.203, 16.836], [4.243, 5.07, 12.286], [1.172, 0.635, 11.899], [3.809, 0.88, 15.4], [3.003, 4.365, 13.922], [0.573, 9.516, 17.359], [1.087, 4.814, 12.897], [8.562, 3.152, 12.537], [3.804, 5.564, 15.381], [5.75, 0.106, 15.022], [3.641, 2.315, 13.847]]}, "structure_after_r2SCAN": {"cell_angstrom": [10.5, 10.5, 30.0], "elements": "O O O O O Si Si O Si Si Si O Si Si O O O Si O Si Si O O Si Si Si O O O O O Si O O O O O O O O Si O O O Si O O O O O O O O Si O O O Si Si O Si Si Si O Si O Si O O O O O Hf O O O Hf O Hf O O O O O O O Hf O O O Hf Hf O O O O Hf O O O O O O Hf Hf O Hf O Hf O O Hf O O Hf Hf O O Hf O Hf O Hf O Hf O Hf O O Hf O Hf O O Hf O O O O O O O Hf Hf O Pa O O O O Ba O O Pa O O O Ba Pa Pa Ba O Ba O O O", "tags": "1010110000001111001011010011000100110011101000010101110010110100101101102112222212121122122122212121111111122221112221122112111222121212212112111111111111111111111111", "positions_angstrom": [[9.122, 4.814, 10.414], [6.463, 9.793, 5.45], [3.786, 0.229, 17.644], [7.145, 3.904, 5.831], [6.646, 5.616, 20.229], [9.274, 0.829, 9.219], [5.062, 9.721, 6.288], [4.737, 3.018, 6.374], [2.286, 0.317, 6.368], [1.471, 7.931, 7.637], [6.609, 5.971, 8.723], [3.157, 4.156, 8.104], [0.625, 6.457, 12.883], [5.649, 4.927, 11.572], [1.408, 8.077, 9.24], [9.588, 6.508, 13.386], [5.326, 6.929, 8.349], [5.747, 4.28, 6.566], [4.386, 7.567, 13.623], [3.699, 2.698, 7.564], [1.839, 7.164, 10.477], [5.492, 3.433, 10.864], [3.79, 0.089, 5.732], [8.744, 6.363, 14.805], [8.681, 3.822, 6.399], [6.807, 9.943, 8.717], [9.822, 10.199, 10.183], [6.162, 9.257, 12.671], [4.597, 8.189, 6.178], [6.177, 4.528, 8.117], [0.676, 4.201, 8.743], [4.428, 2.315, 10.366], [8.748, 3.639, 8.019], [8.982, 10.395, 5.511], [0.471, 7.053, 11.367], [6.337, 5.899, 10.329], [1.889, 9.407, 7.079], [8.011, 6.479, 8.002], [9.749, 2.268, 9.942], [7.645, 0.838, 8.98], [2.186, 4.246, 9.397], [4.516, 2.015, 8.783], [1.428, 3.377, 15.065], [9.978, 0.842, 7.727], [9.97, 1.032, 6.111], [5.452, 10.163, 7.827], [8.366, 7.775, 5.688], [2.81, 3.009, 10.418], [2.732, 6.909, 7.384], [2.905, 7.978, 11.394], [0.962, 0.732, 5.504], [2.947, 9.768, 13.379], [4.732, 0.864, 11.112], [3.043, 8.181, 13.026], [9.45, 2.54, 5.752], [2.49, 1.681, 7.241], [1.636, 7.502, 13.643], [7.912, 9.303, 6.029], [6.158, -0.011, 11.578], [6.464, 9.455, 10.219], [9.066, 6.73, 6.743], [3.781, 6.62, 16.473], [4.341, 6.862, 7.039], [4.889, 5.607, 6.134], [0.466, 2.064, 14.878], [9.337, 5.275, 6.061], [9.676, 3.82, 9.328], [7.241, 1.04, 11.998], [0.046, 7.358, 7.073], [2.378, 5.695, 10.093], [6.77, 5.121, 12.657], [7.828, 9.237, 7.663], [9.387, 9.072, 22.183], [9.886, 6.554, 15.934], [1.425, 0.735, 15.127], [0.0, 0.322, 21.903], [6.719, 7.322, 23.274], [5.567, 2.072, 23.713], [4.128, 2.07, 22.193], [2.759, 9.064, 23.656], [3.95, 9.241, 19.983], [0.315, 5.572, 23.719], [1.373, 5.709, 19.627], [5.568, 5.575, 23.713], [1.199, 2.083, 19.89], [8.86, 2.095, 19.918], [6.72, 3.823, 23.279], [2.758, 5.567, 23.667], [9.84, 2.039, 16.066], [0.001, 3.82, 21.906], [9.385, 2.072, 22.186], [2.422, 0.28, 19.453], [2.722, 0.32, 21.708], [5.248, 3.82, 21.897], [2.759, 2.063, 23.672], [1.159, 0.658, 17.884], [9.386, 5.572, 22.182], [3.822, 1.972, 19.848], [0.316, 2.07, 23.723], [6.273, 3.577, 18.516], [6.759, 8.792, 19.252], [3.781, 3.935, 18.246], [5.194, 5.618, 16.677], [5.237, 5.424, 18.806], [2.754, 7.422, 19.526], [6.672, 9.332, 16.503], [7.858, 0.081, 19.579], [5.249, 7.318, 21.888], [4.13, 5.568, 22.192], [2.725, 7.308, 21.707], [8.007, 2.076, 23.651], [8.053, 7.271, 19.572], [0.992, 3.746, 17.977], [2.405, 6.744, 17.455], [1.468, 7.318, 23.292], [1.466, 3.817, 23.299], [7.975, 3.822, 21.694], [9.724, 7.414, 18.351], [5.226, 9.234, 17.958], [7.975, 0.326, 21.694], [6.716, 0.323, 23.276], [9.276, 5.476, 20.004], [10.314, 2.013, 18.242], [8.007, 9.073, 23.644], [2.358, 3.79, 19.634], [8.886, 0.417, 17.876], [4.792, 2.14, 17.959], [2.723, 3.81, 21.715], [0.317, 9.07, 23.72], [4.132, 9.068, 22.185], [7.412, 5.978, 17.956], [1.468, 0.318, 23.294], [1.548, 8.934, 19.236], [0.003, 7.323, 21.898], [7.908, 4.042, 19.656], [5.568, 9.072, 23.706], [8.007, 5.576, 23.646], [8.877, 3.876, 17.798], [7.978, 7.32, 21.691], [6.168, 0.692, 18.566], [7.48, 7.367, 14.637], [5.246, 0.322, 21.891], [7.15, 4.458, 16.622], [5.863, 8.541, 14.572], [10.367, 1.956, 13.406], [7.804, 0.691, 15.864], [3.795, 5.526, 20.171], [8.203, 4.824, 15.018], [9.076, 9.077, 20.136], [4.271, 8.196, 16.149], [8.132, 7.512, 11.428], [6.751, 2.47, 16.279], [8.955, 9.979, 14.978], [0.034, 5.635, 17.928], [4.594, 7.325, 18.504], [4.073, 2.399, 16.031], [4.169, 5.089, 12.26], [1.205, 0.733, 11.575], [3.527, 0.731, 14.945], [2.972, 4.237, 13.852], [0.482, 9.088, 16.588], [1.214, 4.979, 12.837], [8.413, 3.219, 12.34], [3.204, 5.751, 15.231], [5.52, 0.142, 14.764], [3.298, 2.206, 13.351]]}, "run_times": ["melt and quench of 2 cells with the learned potential PET-MAD, 64 runs (166 atoms): 2,533 to 7,048 s each on 4 vCPUs (AMD EPYC, Intel Xeon).", "r²SCAN relaxation, 128 runs (166 atoms): 292 to 1,799 s each on 16 vCPUs (AMD EPYC, Intel Xeon).", "HSE06 single point, 4 runs (166 atoms): 450 to 884 s each on 16 vCPUs (AMD EPYC, Intel Xeon)."]}